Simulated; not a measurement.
{"formula": "Ni2MnGe", "space_group": "Fm-3m", "property": "a calculation that gave no result", "of": {"calculation": "a search for hops in a learned potential", "settings": {"ion": "Ni", "by": "vacancy"}}, "method": {"name": "a search for hops in a learned potential, for the crystal as relaxed in r²SCAN", "program": "UPET 0.3.1, and the DFT code"}, "notes": ["The remaining notes are on the crystal's structure and ground state.", "r²SCAN can give a metal moments that are too large, or that the real one lacks, and can choose the wrong order."], "structure": {"cell": {"a": 5.767}, "sites": [["Ni", "8c", 0.25, 0.25, 0.25], ["Mn", "4a", 0, 0, 0], ["Ge", "4b", 0.5, 0.5, 0.5]], "relaxed_in": "r²SCAN", "starting_structure": "a calculated one from the Materials Project"}, "ground_state": {"method": "r²SCAN", "program": "dft", "energy_above_hull_meV_per_atom": 24, "magnetic_order": "ferromagnetic"}, "notes_on_the_results": {"notes": ["No barrier is given for Ni by vacancies, since the lowest path that was found between Ni's own sites needs a hop of 2.88 Å, while Ge's lie 2.50 Å from them, so that a cycle of jumps through those, which isn't tried, may be lower. So DFT had no sound path to calculate. The search ran in the learned potential PET-OMat, in a supercell of 64 atoms that repeats every 10.0 Å, with the crystal's lattice held. The vacancy and its saddles were then relaxed again in a cell of 256 atoms (16.3 Å), whose energies are given. In PET-OMat the perfect supercell is slightly unstable: relaxed from small random shifts, its atoms end up to 0.24 Å from their sites, and its energy falls by 1.2 meV per atom, or 0.08 eV in all. The hops are those of the distorted supercell, with one of each kind standing for the rest. Energies are counted from the vacancy's lowest form. The lowest hop is one of 2.88 Å along ⟨100⟩, with its saddle at 1.45 eV. Of 2 candidate hops, 1 was followed to a saddle. As the potential relaxes them, without DFT, the hops that it followed to a saddle cross the crystal in all three directions at 1.45 eV, which fails a check and may be far off. That figure doesn't count as a value. Every barrier, place, length and energy here, but the perfect crystal's, comes from structures that the learned potential relaxed and DFT didn't. Within one search, any second potential only recalculates the energies, with no atom moved, and its figures aren't given here."]}, "run_times": {"this_calculation": ["The learned potential PET-OMat, relaxations and nudged elastic bands for a vacancy's hops, then single points of the smaller cell in MACE-MPA-0 (63 atoms, at least 1 path, minima and saddles relaxed again with 255 atoms): 2.7 min on 16 vCPUs (AMD EPYC)."]}}